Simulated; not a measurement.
{"formula": "YPd2Ga2", "space_group": "I4/mmm", "property": "electric field gradients and quadrupole couplings", "method": {"name": "r²SCAN", "program": "our DFT code", "known_error": "In our tests on 74 crystals, 83 quadrupole couplings of various elements lay typically 10% from the measured ones, and within 25% four times in five, though small ones can be far off."}, "notes": ["The gradients are for atoms at rest. Vzz is the tensor's principal value of largest size. A coupling is the size of eQVzz/h, for the isotope's tabulated quadrupole moment Q (Stone, IAEA, INDC(NDS)-0833, 2021).", "The gradient at Pd is what is left of large parts that cancel. In our repeats of gradients over 0.3 × 10²¹ V/m² that passed our other checks, our DFT code's and VASP's sizes differed by over a quarter at 3 of 36 sites of Pd and 12 of 55 of Pt."], "caution": "Some of these results are doubtful; see the notes after them.", "values": {"sites": {"Y": {"Vzz_1e21_V_per_m2": -0.97, "asymmetry": 0.0}, "Pd": {"Vzz_1e21_V_per_m2": -0.81, "asymmetry": 0.0, "isotope": "105Pd", "quadrupole_coupling_size_MHz": 12.9, "highest_NQR_line_MHz": 3.87}, "Ga": {"Vzz_1e21_V_per_m2": 0.41, "asymmetry": 0.0, "Vzz_axis": "along c (towards a neighbouring Ga)", "isotope": "69Ga", "quadrupole_coupling_size_MHz": 1.68, "highest_NQR_line_MHz": 0.841}}}, "structure": {"cell": {"a": 4.169, "c": 10.468}, "sites": [["Y", "2a", 0, 0, 0], ["Pd", "4d", 0, 0.5, 0.25], ["Ga", "4e", 0, 0, 0.3812]], "relaxed_in": "r²SCAN", "starting_structure": "a calculated one from the Alexandria database"}, "ground_state": {"method": "r²SCAN", "program": "our DFT code", "energy_above_hull_meV_per_atom": 32, "magnetic_order": "none"}, "notes_on_the_results": {"notes": ["By Löwdin's projections, Ga's p orbital along the axis of Vzz holds 0.78 electrons, and the two across it 0.84 each on average. These counts move charge from anions to cations, so they compare only between sites with like neighbours, and to about 0.03 electron. In our tests an imbalance of under 0.2 electron followed the gradient poorly.", "At Y and Pd, a coarser mesh of k-points may change the gradient by up to a quarter, or by 0.04 × 10²¹ V/m² where it is small.", "The remaining notes are on the crystal's structure and ground state.", "Another structure of this formula, one built by analogy with a form of CePd₂Ga₂, in space group P4/nmm, lies 14 meV per atom below the crystal."]}, "run_times": {"this_property": ["Our DFT code, r²SCAN single point with electric field gradients, 2 runs (5 atoms): 17 s (2,025 k-points) and 31 s (4,608 k-points) on 4 vCPUs (AMD EPYC).", "Our DFT code, r²SCAN single point (5 atoms, 972 k-points): 14 s on 4 vCPUs (AMD EPYC).", "Together these used 4.1 vCPU-minutes."]}}